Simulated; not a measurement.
{"formula": "Pb2Nb2O3(SeO3)4", "space_group": "C2/c", "property": "relaxed structure and ground state", "method": {"name": "MS2", "program": "VASP 6.6.1", "in_general": "The crystal is relaxed with density functional theory in VASP, a plane-wave PAW code, using MS2, a meta-GGA functional, with spin. DFT starts from a learned potential's guess (PET-MAD or PET-OMat) where that lies near the starting structure, and from the starting structure too where the guess goes far. A few collinear magnetic orders are tried wherever a moment survives, and the relaxation keeps the starting symmetry unless such an order lowers it. All this is at 0 K, for perfectly ordered crystals, without zero-point energy, spin–orbit coupling, a Hubbard U or long-range dispersion forces. VASP gives the energies, forces and stresses, and our own optimiser moves the atoms and the cell, with the stress corrected for the finite cutoff. In our tests, runs on one structure settled in states up to 0.17 eV per atom apart, and volumes were up to 8% too small.", "caveats": ["Spin–orbit coupling, which is left out, may narrow this gap. In our tests on 186 insulators with lead, pooled over methods from PBE and r²SCAN to hybrids and G₀W₀, it took 0.3 eV off the gap in the median, and up to 1.4."]}, "values": {"volume_Å3_per_atom": 15.74, "density_g_per_cm3": 5.3, "formation_energy_eV_per_atom": -1.489, "band_gap_eV": 2.87, "least_direct_gap_eV": 2.9, "magnetic_order": "none"}, "structure": {"cell": {"a": 26.651, "b": 7.071, "c": 7.706, "beta": 94.41}, "sites": [["Pb", "8f", 0.2034, 0.1115, 0.312], ["Nb", "8f", 0.0712, 0.4927, 0.2392], ["Se", "8f", 0.08, 0.0764, 0.5151], ["Se", "8f", 0.1893, 0.3908, 0.9388], ["O", "4e", 0, 0.497, 0.25], ["O", "8f", 0.0746, 0.228, 0.6914], ["O", "8f", 0.0759, 0.2244, 0.3356], ["O", "8f", 0.0756, 0.4278, 0.0151], ["O", "8f", 0.1413, 0.0227, 0.5322], ["O", "8f", 0.1489, 0.4972, 0.2854], ["O", "8f", 0.2182, 0.2339, 0.8137], ["O", "8f", 0.2342, 0.4353, 0.4507]], "relaxed_in": "MS2", "starting_structure": "a measured one from the Crystallography Open Database", "before_relaxation": {"space_group": "C2/c", "cell": {"a": 26.493, "b": 7.001, "c": 7.686, "beta": 94.5}, "sites": [["Pb", "8f", 0.2024, 0.1119, 0.3125], ["Nb", "8f", 0.071, 0.4913, 0.2371], ["Se", "8f", 0.0787, 0.0733, 0.5139], ["Se", "8f", 0.1888, 0.391, 0.938], ["O", "4e", 0, 0.4969, 0.25], ["O", "8f", 0.074, 0.2281, 0.6875], ["O", "8f", 0.0751, 0.2215, 0.3364], ["O", "8f", 0.0747, 0.4265, 0.0152], ["O", "8f", 0.1396, 0.0171, 0.532], ["O", "8f", 0.1481, 0.4935, 0.2856], ["O", "8f", 0.2171, 0.2339, 0.8131], ["O", "8f", 0.2345, 0.4374, 0.4517]]}}, "measured": ["Measured at an unlisted temperature: a = 26.493 Å, b = 7.001 Å, c = 7.686 Å and β = 94.50° (Li et al., Inorganic Chemistry, 2010; COD 4315915). The relaxed volume is 1.9% larger. In the measured cell, the relaxed fractional coordinates put every atom within 0.06 Å of its measured place."], "notes_on_the_results": {"notes": ["Relaxed Pb₂Nb₂O₃(SeO₃)₄: space group C2/c, 46 atoms in the primitive cell, 15.74 Å³ per atom, 5.30 g/cm³", "Neighbours: Pb has 7 O at 2.40 to 2.99 Å [1 more O at 3.09 Å]. Nb has 6 O at 1.80 to 2.19 Å [NbO₆ octahedron, uneven bonds, angles 81 to 101°]. Se1 and Se2 have 3 O at 1.67 to 1.75 Å [SeO₃ trigonal pyramid]. O1 has 2 Nb at 1.91 Å (178° apart). O2, O3 and O6 have 1 Se at 1.73 to 1.75 Å and 1 Nb at 2.01 to 2.07 Å (Se–O–Nb 133 to 148°). O4 has 2 Nb at 1.80 and 2.19 Å (150° apart). O5 and O7 have 1 Se at 1.67 to 1.69 Å and 2 Pb at 2.47 to 2.78 Å. O8 has 1 Se at 1.71 Å and 3 Pb (1 at 2.40, 1 at 2.63 and 1 at 2.99 Å). The shortest Nb–Nb distance is 3.81 Å.", "Formation energy: −1.489 eV per atom, from fcc Pb (space group Fm-3m), bcc Nb (space group Im-3m), trigonal Se (space group P3_121) and O₂ molecules.", "Magnetism: no moments survive from a start with parallel spins.", "Band gap (MS2): 2.87 eV, indirect, from a point near k = (0.6, 0.39, −0.15) to a point near k = (0, 0.2, 0). At their nearest, the two edges' k-points lie 0.25 Å⁻¹ apart. The least direct gap is 2.90 eV, at a point near k = (0.1, 0.36, −0.12). Spin–orbit coupling, which is left out, may narrow this gap. In our tests on 186 insulators with lead, pooled over methods from PBE and r²SCAN to hybrids and G₀W₀, it took 0.3 eV off the gap in the median, and up to 1.4. Here k is in the reciprocal axes of the conventional cell."]}, "run_times": {"this_calculation": ["The learned potential PET-MAD, first guess at the structure, which DFT may not use (46 atoms): 17 s on 4 vCPUs (AMD EPYC).", "VASP, MS2 single point, 2 runs (46 atoms): 6.1 min (9 k-points, spin-polarised, light settings) and 17 min (36 k-points) on 16 vCPUs (AMD EPYC).", "The learned potential PET-OMat, finite-difference Hessian to precondition DFT's relaxation (46 atoms): 16 s on 4 vCPUs (AMD EPYC).", "VASP, MS2 relaxation (46 atoms, 9 k-points, 6 steps): 28 min on 16 vCPUs (AMD EPYC).", "VASP, MS2 single point with band energies (46 atoms, 15 k-points, bands at 103 k-points): 85 min on 16 vCPUs (AMD EPYC).", "Together these used 36 vCPU-hours."]}}